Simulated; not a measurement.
{"molecule": "RhCp(chd)", "what": "The cross section and rate for the ionisation of (1,3-cyclohexadiene)(cyclopentadienyl)rhodium by electrons, with its polarisability, in the gas", "formula": "C11H13Rh", "ligands": {"Cp": "cyclopentadienyl", "chd": "1,3-cyclohexadiene"}, "about": "Each species is calculated as one molecule in vacuum, in its lowest form found. Molecules are chosen to fill series, and some have never been made.", "series": ["The ions of MCp(chd), in the gas", "The ions of Rh(chd)X, in the gas", "The ions of RhCpL (L neutral), in the gas"], "method": {"structure": "The lowest form found of the neutral, a singlet, from starts that the learned potential OrbMol-v2 proposed. It was relaxed in ωB97X-D3(BJ), in PySCF.", "cross_section": "The binary-encounter-Bethe (BEB) model of Kim and Rudd (Phys. Rev. A 50, 3954), a formula with no fitted constant, on the binding and kinetic energies of Hartree–Fock orbitals from PySCF 2.15.1. Those are in def2-TZVP. The level with the largest share (86%) of the orbital that ωB97X-D3(BJ)'s ion lacks is moved to ωB97M-V's vertical ionisation energy, as is any that lies above that, and the others keep Hartree–Fock's energies, which are often too deep. The rates depend strongly on those levels, so they're rougher than the peak. It's the total over all the ions that a collision gives, but leaves out excitation followed by autoionisation. Orbitals of like energies are listed together. Atoms beyond Ne have that basis uncontracted, and SBKJC core potentials, after Huo and Kim (Chem. Phys. Lett. 319, 576). Ionisation from those cores is left out.", "on_G₀W₀'s_levels": "The same sum, on ωB97X-D3(BJ)'s orbitals in that basis, with their binding energies from PySCF's G₀W₀ (density-fitted, by analytic continuation), and with no level moved. Each estimates a band of the photoelectron spectrum, without spin–orbit coupling, though beyond about 20 eV a real band often breaks up into satellites. Levels that DFT puts deeper than 40 eV only keep DFT's energies, and are marked so. A level's make-up is Löwdin's, in the free atoms' orbitals.", "dipole_and_polarisability": "ωB97M-V without its VV10 term, in PySCF, with all electrons in x2c-TZVPPall and diffuse functions. The polarisability is the electronic part alone, from the dipole in small static fields."}, "checks_against_measurements": ["On 1 measured peak cross section of a transition metal's compound, BEB on Hartree–Fock's levels is off by 0.30 Å² (2.0%), but that is too few to judge. BEB on G₀W₀'s levels is off by 9.7%.", "The rates, and the cross sections away from the peak, aren't checked.", "On 23 measured first photoelectron bands of transition metals' compounds (mostly closed shells), G₀W₀ is off by a mean of 0.25 eV (2.6%) and at most 0.7 eV, which passes the limit of 5% that was set beforehand. Their deeper levels aren't checked.", "On 16 measured polarisabilities (of hydrides, halides, three metallocenes and OsO4), ωB97M-V is off by a mean of 0.31 Å³ (3.6%), which passes the limit of 6% that was set beforehand, as do its trends. It had no case like this one, so this counts as unchecked."], "vertical_ionisation_energy_eV": {"ωB97M-V": 7.2, "PBE0-D3(BJ)": 7.09, "r²SCAN-D4": 7.02, "B2GP-PLYP-D3(BJ)": 7.22}, "Hartree–Fock_orbitals_[binding_eV,kinetic_eV,electrons]": [[7.4, 36.7, 2, "moved to the ionisation energy"], [8.4, 31.3, 2], [10.4, 62.2, 2], [10.5, 43.5, 2], [10.7, 55.5, 2], [10.8, 66.1, 2], [11.2, 60.4, 2], [11.7, 40.9, 2], [12.9, 36.8, 4], [13.4, 29.6, 2], [14.4, 36.7, 4], [14.6, 28.7, 2], [15.1, 33.5, 6], [15.4, 34.4, 2], [15.9, 32.6, 2], [16.7, 24.4, 2], [18.1, 34.6, 2], [18.7, 26.5, 2], [19.5, 27.4, 2], [20.2, 35.8, 4], [22.3, 36.9, 4], [26.2, 41.3, 4], [26.9, 39.9, 2], [27.5, 38.1, 2], [30.7, 38.0, 2], [32.0, 38.0, 2], [64.2, 64.9, 6], [101.6, 43.3, 2], [305.6, 435.9, 22]], "BEB_cross_section_Å²": {"8 eV": 0.211, "10 eV": 1.07, "12 eV": 2.45, "15 eV": 5.37, "20 eV": 11.5, "30 eV": 20.6, "50 eV": 28.4, "70 eV": 30.1, "100 eV": 29.4, "200 eV": 23.5, "500 eV": 13.9, "1000 eV": 8.45}, "its_peak": {"eV": 75, "Å²": 30.1}, "BEB_rate_coefficient_for_Maxwellian_electrons_m³_per_s": {"kT = 2 eV": {"value": 1.4e-15, "with_the_methods'_highest_and_lowest_ionisation_energies": [1.4e-15, 1.5e-15]}, "kT = 3 eV": {"value": 8.5e-15, "with_the_methods'_highest_and_lowest_ionisation_energies": [8.5e-15, 8.8e-15]}, "kT = 5 eV": {"value": 4.6e-14, "with_the_methods'_highest_and_lowest_ionisation_energies": [4.6e-14, 4.7e-14]}, "kT = 10 eV": {"value": 2.2e-13, "with_the_methods'_highest_and_lowest_ionisation_energies": [2.2e-13, 2.2e-13]}}, "on_G₀W₀'s_levels": {"G₀W₀_levels_[binding_eV,kinetic_eV,electrons,make-up]": [[7.2, 42.3, 2, "74% C 2p"], [8.0, 68.2, 2, "83% Rh 4d"], [8.2, 35.0, 2, "86% C 2p"], [8.5, 66.0, 4, "80% Rh 4d"], [10.0, 44.1, 4, "62% C 2p, 28% Rh 4d"], [10.8, 37.7, 2, "77% C 2p"], [11.8, 36.2, 4, "74% C 2p"], [12.5, 32.5, 2, "61% C 2p, 29% H 1s"], [13.0, 37.1, 4, "77% C 2p"], [13.3, 29.6, 2, "82% C 2p"], [13.5, 33.7, 4, "77% C 2p"], [13.8, 35.5, 4, "66% C 2p, 23% H 1s"], [14.3, 32.5, 2, "77% C 2p"], [15.3, 24.5, 2, "72% C 2p, 22% H 1s"], [16.3, 35.7, 2, "38% H 1s, 34% C 2p"], [16.9, 26.6, 2, "62% C 2p, 27% H 1s"], [17.5, 27.2, 2, "52% C 2p, 28% H 1s"], [17.8, 36.7, 4, "48% C 2p, 25% C 2s"], [19.3, 37.9, 2, "44% C 2p, 33% C 2s"], [19.8, 37.8, 2, "40% C 2p, 35% C 2s"], [22.4, 42.2, 4, "55% C 2s, 29% C 2p"], [22.9, 40.9, 2, "58% C 2s, 23% C 2p"], [23.6, 39.0, 2, "57% C 2s, 23% C 2p"], [25.9, 38.8, 2, "67% C 2s"], [26.8, 38.5, 2, "61% C 2s, 25% C 2p"], [56.0, 65.4, 4, "99% Rh 4p", "DFT's"], [57.0, 64.7, 2, "97% Rh 4p", "DFT's"], [89.7, 43.9, 2, "95% Rh 4s", "DFT's"], [279.7, 435.5, 22, "99% C 1s", "DFT's"]], "BEB_cross_section_Å²": {"8 eV": 0.192, "10 eV": 1.68, "12 eV": 3.83, "15 eV": 8.09, "20 eV": 15.7, "30 eV": 26.3, "50 eV": 34.5, "70 eV": 36.0, "100 eV": 34.7, "200 eV": 27.4, "500 eV": 16.0, "1000 eV": 9.69}, "its_peak": {"eV": 71, "Å²": 36.0}, "BEB_rate_coefficient_for_Maxwellian_electrons_m³_per_s": {"kT = 2 eV": 2.1e-15, "kT = 3 eV": 1.2e-14, "kT = 5 eV": 6.3e-14, "kT = 10 eV": 2.8e-13}, "agreement": "Its first level, at 7.20 eV, is within 1% of ωB97M-V's vertical ionisation energy without its spin–orbit shift. Its peak is 19% above that on Hartree–Fock's levels, and its rate at kT = 3 eV is 45% above theirs."}, "in_ωB97M-V": {"dipole_moment_D": 0.4, "mean_polarisability_Å³": 22.6}, "atoms_in_ωB97X-D3(BJ)_Å": "Rh 0.000 0.000 0.000; C 0.483 -1.669 1.369; C 1.693 -0.928 1.125; C 1.527 0.381 1.658; C 0.201 0.479 2.168; C -0.437 -0.803 2.014; H 0.310 -2.713 1.109; H 2.595 -1.321 0.658; H 2.268 1.179 1.643; H -0.241 1.354 2.643; H -1.443 -1.060 2.340; C -2.545 -0.183 -1.584; C -1.576 -1.152 -2.281; C -0.138 -0.783 -1.956; C 0.294 0.584 -1.981; C -0.608 1.487 -1.331; C -1.768 0.848 -0.781; H -3.196 0.329 -2.315; H -3.215 -0.729 -0.902; H -1.758 -2.186 -1.950; H -1.723 -1.147 -3.377; H 0.612 -1.527 -2.247; H 1.280 0.906 -2.325; H -0.345 2.533 -1.153; H -2.371 1.457 -0.098", "run_times": ["ωB97X-D3(BJ) relaxations of a neutral species, with its vibrations, and its single points in four functionals and with spin–orbit coupling, and its ions at that structure, its Hartree–Fock orbitals and its dipole in small fields, in PySCF (25 atoms): 1,160 s on 16 vCPUs (AMD EPYC).", "ωB97X-D3(BJ) single points of a neutral and its cation, with the neutral's Hartree–Fock orbitals and G0W0 levels, in PySCF (25 atoms): 721 s on 16 vCPUs (AMD EPYC)."]}